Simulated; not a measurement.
{"film": "TiSi", "face": "TiSi(210)", "precursor": "Ti(N(CH3)2)4", "co_reactants": ["SiH2I2"], "about": "A calculated cycle of thermal atomic layer deposition (ALD), in growth on one face of the film itself, so it says nothing of nucleation on another material. Its values are calculated, and use a measurement only where they say so. The precursor and the process may never have been tried, and volatility wasn't calculated. * marks an adsorbed species, (g) a gas and (s) a solid. Formulas show which atoms are joined, and no multiple bonds.", "caveat": "In rev-vdW-DF2's tests of this slab with Cl, CO and an adatom, a finer k-mesh than the energies' moved an energy of adsorption by up to 0.005 eV (0.3%), a wider cell (where the site was the same) by 0.006 eV (0.4%), and more held layers by 0.03 eV (1.6%), where the percentages are of those energies' mean size.", "series": ["Thermal ALD on TiSi(210) with SiH2I2, in which the metal's precursor changes", "Thermal ALD on TiSi(210) from Ti(N(CH3)2)4, in which the co-reactant changes", "Thermal ALD from Ti(N(CH3)2)4 and SiH2I2, in which the film or its face changes"], "method": {"slab": "The slab was cut from the crystal at rev-vdW-DF2's lattice (a = 6.520, b = 3.632, c = 4.994 Å), and is 8.2 Å thick, with its lowest 56% of atoms held and Si outermost. In rev-vdW-DF2 it had the lowest surface energy of 38 endings of 9 low-index faces that aren't polar, each in its smallest cell, at chemical potentials midway between those of the film's equilibria with its two neighbouring solids.", "dft": "Plane-wave PAW DFT in our DFT code. Each adsorbed fragment and each step was calculated alone on a slab about 11 to 14 Å wide. Learned potentials proposed poses and paths, and rev-vdW-DF2 gave the structures and the adsorbates' harmonic vibrations. r²SCAN+rVV10, optB88-vdW and RPBE are single points on those. optB88-vdW is close kin to rev-vdW-DF2, so their agreement shows little. RPBE has no dispersion, and can leave a molecule unbound on those structures, which acts as a false barrier to its landing, so its kinetics means little for bulky precursors.", "network": "The steps were listed by rule: the loss of each ligand, the scissions of small fragments, chosen transfers of H and of ligands, and the ways to volatile products. A step outside that list may be faster. A metal complex or silane that any of our cycles doses is taken only in the pose in which it lands, even where a step makes it on the face. Some have a form that is lower by 0.2 to about 2 eV, so such a step can be far too slow. A larger ligand breaks down only by the one or two routes that a rough search with the learned potential PET-MAD found easiest, and takes H in one order. That choice matters: for one Ru precursor, adding other cycles' carbon fragments cut the growth 7 to 600 times, and the precursor's own deposition thousands of times.", "rates": "Harmonic transition-state theory, on the adsorbates' own modes less a saddle's lowest, with those under 50 cm⁻¹ raised to that, and ideal gases with their full entropy. There's no tunnelling, and equivalent paths count once. Diffusion and a molecule's landing in its adsorbed state are assumed to have no barrier. An atom joins or leaves a solid, with no barrier, as a bare adatom. On a flat face a lone one usually lies well above the solid, so the last ligand may leave more easily at a real step or island. A metal atom can also do so with one of the face's O, as at a kink, and in a further run with one halogen. Either can give etching, which may or may not be real. Where DFT's layers of a compound film's own elements, or of Al or Zn, gather into islands, atoms also pass straight between those and the solids, which can speed etching as well as growth, though a step's values are a lone adatom's. Other atoms first have to leave theirs.", "simulation": "Our own mean-field rate equations, with 15 sites a nm² and nothing fitted to measurements, ran from the clean face for up to 100 cycles. Residues can go on building up for thousands, so even a growth that isn't marked as still changing may later fall, or stop. By-products never return, one with a metal, Si or B but no C or H leaves no faster than its vapour pressure in that functional allows (where it isn't also a reactant, and the calculated solids and 100 Pa of O2 can make it up; RPBE's is often many powers of ten above the others', and can give false etching), and the face keeps its structure. In a cycle, residues stay on top and block the face, and a solid that their chemical potentials favour is only noted. The precursor was also run by itself, on the steps that all its cycles on this face share, and once more with its metal's carbides, nitrides, oxides and phosphides free to grow and one atomic layer of the film within reach. Any carbon of its own can also become graphite, with no barrier, in a third such run, and in no other. In those three its own O, and its N except on a nitride, are crowded as its other fragments are. No other solid has a surface of its own, so the model can miss the growth of an oxide that ends a real window. The cycles ended sooner only where they repeated exactly, or were very slow to integrate. Any others are marked as still changing if their deposit varied by over 5% plus 0.005 atoms a nm² in the last 30, unless they swing. A swing's mean can depend on the time steps. The metal and each calculated compound of the film's two elements can grow, with no barrier to nucleation or to mixing, though a bare metal atom reaches a compound only through its pure solid, and one atomic layer of the earlier film can react in each cycle, or in the whole of a reactant's run by itself. Many windows rest on that depth. Si or B that nothing takes up stays adsorbed, so its dose limits itself by assumption. Bare foreign adatoms that are under 1e-20 a site name no solid, unless the face also holds islands of them, or bare carbon chains. A gas whose solids weren't calculated is assumed to have another halide's vapour pressure: TiI3 takes TiBr3's and TiI4 takes TiBr4's. In rev-vdW-DF2 at 300 °C, 37 pairs of one metal's like chlorides, bromides and iodides, of which at least one was under 100 Pa, differed by a mean 0.8 powers of ten (6% of the free energy of vaporisation), and Mo's and Rh's fluorides by up to 4.", "crowding": "A fragment's binding weakens as in DFT's layers of it, or of one with the same two or more atoms other than H, and steeply beyond the densest, which a small cell can make too sharp for a large ligand. Any other, and NH3, is raised by the layer's spreading pressure times its van der Waals footprint, and if it's volatile by at most its binding. Any attraction in DFT's layers is left out, unless single atoms gather into islands. A gas with a calculated vapour pressure counts as volatile above 1e-4 Pa, a sharp switch that can itself start or stop the growth. Only this cycle's own layers lend their curves, so another cycle on this face may crowd the same fragment differently. A molecule that may lie on top of the layer takes almost no room, so one that evaporates slowly can pile up past a layer. A metal complex's saddle is raised as its reactants are, and any other by the mean of its two sides. There are no hydrogen bonds between unlike species, so NH3 and H2O are hindered too much. In 5678 of our rev-vdW-DF2 calculations of a fragment or a saddle in a layer of another, made after this rule was chosen, the mean rise was 0.52 eV, and 0.80 eV by this rule, whose mean error was 0.50 eV (77% of the rises' mean size). 40% of those layers were of O, CO, Cl or F, and 75% on pure metals. A full layer can jam, since a step's products need their whole size in it, which can give a false lack of growth. Growth can be very sensitive to those sizes: making one residue 7% smaller cut one cycle's a hundredfold, and giving fragments that differ only in H their own sizes, in place of one, moved some onsets by over 200 K, in several functionals alike. The model also assumes that H crowds only H, that bare metal atoms crowd only each other, that a co-reactant's own O, N, halogen, Si, B, Al or Zn species crowd only each other (but for O beside a halide or oxide precursor), and that all the rest crowd each other. In DFT's layers those groups do crowd each other. The assumption stands in for a real layer's defects and for reactions on top of it, so the groups' amounts can add up to more than a real face holds. One further run has a single group. Where a layer was calculated in two cells, and its lone fragment binds more strongly in the wider one than in the narrower, that gain is left out, as is any smaller repulsion."}, "checks_against_measurements": ["This model missed our pass mark against published processes (70% of each outcome right, and temperatures within 50 K, better than guessing their median and 75% in order). So did an earlier version, whose cases guided its changes. It ran at its own doses, on flat faces, and is fitted to no case, but wasn't built blind to any. Growth counted, self-limited or not, at any temperature that the paper tried, unless one foreign solid stayed favoured. The figures are rev-vdW-DF2's. Its new cases are too few for a pass. Of 6 processes that grew the metal, it grew it in 3, but all of those are just old cases with one more dose. In 6 that grew an oxide or a nitride, it grew no metal, but nothing else either. For 7 precursors, its temperatures of decomposition were a mean 219 K from the published ones (42% of the absolute temperature; +162 K with its sign), or 120 K (23%; +40 K) if their carbon can become graphite, against 85 K for guessing their median. Many of the published ones are only upper bounds, and one is disputed. On the old cases, which are no test of the changes, it grew the metal in 19 of the 24 that did (RPBE in 4, and rev-vdW-DF2 in 2 if every adsorbate crowds every other), and wrongly in 3 of the 11 that didn't. It was off by 78 K (16%; +58 K) in 18 lowest reported temperatures of growth, against 47 K for guessing, and by 267 K (50%; +255 K) in 8 of decomposition, or 126 K (24%; +37 K) with graphite, against 86 K. Temperatures outside 50 to 650 °C count as those ends, and without graphite 9 of the 15 precursors didn't decompose below 650 °C. Most of the processes that grew the metal burn the ligands of Ru, Rh or Ir, and none confirms the model's growth from a chloride, or of a silicide or an aluminide.", "The model also missed our pass mark on published processes for Co, Cu, Ni, Pt, W and four nitrides, with no silicide or aluminide among them. They were listed beforehand, but the model was then changed after runs on closely related cycles, and a few weren't calculated. In rev-vdW-DF2 it grew the metal in 13 of 15 that did (7 if every adsorbate crowds every other, and 4 in RPBE), though two of those were only a Cu precursor's own decomposition. The count stayed at 13 until more of nitrogen's steps were added, which made it 14, but that came after these results had been seen, so the gain is no test. It grew the metal in just 2 of 12 more that had been set aside as poorer tests. It grew a conducting nitride in 2 of 10 that did, and only from 450 °C. Of 28 that gave an oxide, another nitride or nothing, it wrongly grew the conductor in 11 (4 with that crowding), and nothing in 14. With O₂ or O₃ as the only co-reactant, all 12 processes of Co, Cu, Ni and W really gave oxides, but it gave the metal in 7. It was off by a mean 122 K (23% of the absolute temperature; +89 K with its sign) in 11 lowest reported temperatures of growth, most of all on the nitrides, against 79 K for guessing their median. In 11 temperatures of decomposition, many only bounds and none on Cu or Ni, it was off by 264 K (51%; +264 K), or 135 K (26%; +84 K) with graphite, against 66 K. Those figures count as 650 °C the 2 that didn't grow below that, and the 7 that didn't decompose (1 with graphite).", "Against the tabulated enthalpies of 26 whole reactions of 12 precursors (halides, carbonyls and RuO₄), for each molecule of precursor, the mean absolute error was 1.57 eV (47% of the mean size) in rev-vdW-DF2, 1.59 (47%) in r²SCAN+rVV10, 1.94 (57%) in optB88-vdW and 1.76 (52%) in RPBE. Every one was too far uphill in every method, so the methods' spread doesn't show this error. VASP repeated three of them in all but RPBE, and was a further 0.05 to 0.36 eV uphill (2% to 13% of the error). In rev-vdW-DF2, 93 differences between them of over 0.3 eV (5.1 on average) were 15% off, and 95% had the right sign. So rev-vdW-DF2 missed our pass mark (0.5 eV and 15%). For 3 that burn two precursors' ligands, the mean absolute error was 5.53 eV (8.9% of the mean size) in rev-vdW-DF2, 4.46 (7.1%) in r²SCAN+rVV10, 5.67 (9.1%) in optB88-vdW and 4.88 (7.8%) in RPBE. So rev-vdW-DF2 missed our pass mark (the same).", "Against 15 barriers of small molecules on Ru, Rh, Ir and NiAl, derived from measurements (three are those of functionals that match molecular beams, one of them RPBE), the mean absolute error was 0.41 eV (46% of the mean size) in rev-vdW-DF2, 0.50 (55%) in r²SCAN+rVV10, 0.35 (39%) in optB88-vdW and 0.16 (18%) in RPBE. On average rev-vdW-DF2 put the 7 from the gas 0.56 eV (77%) too low, the 5 splittings on the surface 0.29 eV (31%) too low and the 3 recombinations 0.28 eV (22%) too high. In rev-vdW-DF2, 29 differences between them of over 0.2 eV (0.87 on average) were 58% off, and 86% had the right sign. So rev-vdW-DF2 missed our pass mark (0.2 eV and 25%, with differences under 50% off and 85% right in sign). RPBE met it. Trends between faces are barely tested. No measured case had a halogen, a precursor or a large ligand, or was on Mo or a silicide.", "Against 9 binding energies of H, O and small molecules on Ru, Rh and Ir, derived from measurements, the mean absolute error was 0.33 eV (29% of the mean size) in rev-vdW-DF2, 0.49 (43%) in r²SCAN+rVV10, 0.33 (29%) in optB88-vdW and 0.29 (25%) in RPBE. In rev-vdW-DF2, all of them were too strong. RPBE's error is mostly that of NH₃ and two alkanes, which it binds too weakly or not at all. So rev-vdW-DF2 missed our pass mark (0.2 eV and 25%, with differences under 50% off and 85% right in sign). Trends between faces are barely tested. No measured case had a halogen, a precursor or a large ligand, or was on Mo or a compound."], "this_network": {"fragments": 76, "steps": {"with a saddle": 111, "with no saddle on their lowest proposed path": 3, "with an estimated top": 3, "dropped, since a fragment of theirs falls apart by itself": 2}, "layers": 17}, "how_steps_are_given": "All are for the bare face, and count from reactants that lie apart, so crowding changes them. A rate is the constant times each reactant's coverage, and a landing's is for one site at its dose's pressure. The lists of fastest steps rank only scissions, chosen transfers and desorption, and not additions or most other reverse steps, which may be faster.", "cycle": {"simulation": "rev-vdW-DF2's at 350 °C", "outcome": "self-limited growth, off the film's composition, with solid C favoured", "its last cycle's balance for each Ti atom, to two figures, without traces but with side reactions, which an endless supply of gas can make huge": "Ti(N(CH3)2)4(g) + 2300 SiH2I2(g) → TiSi2(s) + 5.3 SiI4(g) + 80 SiHI3(g) + 2.2 CH3NCH2(g) + 0.13 C2H4(g) + 2100 SiI2(g) + 90 SiH3I(g) + 0.78 C2H2(g) + 1.8 HCN(g) + 2100 H2(g) + 1.4 I2(g) + 1.1 HI(g)", "doubt": "On a real face they may stay, or react in another way.", "route": "One closed route along that cycle's net flows, for one unit of TiSi2. Others run beside it, so its net reaction needn't be the balance.", "net": {"reaction": "Ti(N(CH3)2)4(g) + 6 SiH2I2(g) → TiSi2(s) + 4 SiHI3(g) + 4 CH3NCH2(g) + 6 H2(g)", "electronic energy, and free energy at 200, 300 and 400 °C with each gas at 1 bar, in eV": {"rev-vdW-DF2": [4.49, -0.37, -1.21, -2.07], "r²SCAN+rVV10": [5.26, 0.41, -0.43, -1.3], "optB88-vdW": [4.98, 0.13, -0.72, -1.58], "RPBE": [4.11, -0.74, -1.59, -2.45]}, "by_other_methods": {"about": "Enthalpy at 298 K, partly from measurement. The gases and the solid's free atoms are in each method, in Gaussians, with rev-vdW-DF2's vibrations. It has no spin–orbit coupling, whose lowering of a heavy atom would put deposition further downhill. No rate or simulation uses it. Against the tabulated enthalpies of 12 reductions of gaseous halides and oxides by H₂, the mean absolute error was 0.46 eV (20% of the mean size) in ωB97M-V, 0.55 (23%) in ωB97M(2) and 0.35 (15%) in CCSD(T). So ωB97M-V missed our pass mark (0.5 eV and 15%). On the 26 reactions by which the slabs' methods were checked, the mean absolute error was 0.72 eV (21% of the mean size) in ωB97M-V, 0.85 (25%) in ωB97M(2) and 0.32 (9.4%) in CCSD(T). On the 3 that burn ligands, the mean absolute error was 1.68 eV (2.7% of the mean size) in ωB97M-V, 1.68 (2.7%) in ωB97M(2) and 0.32 (2.1%) in CCSD(T) (on the 1 that gave a value). No scored case had Rh or Ir.", "enthalpy_at_25_°C_eV": {"CCSD(T)": 3.7, "ωB97M-V": 3.4, "ωB97M(2)": 3.71}}}, "doses": [{"dose": "Ti(N(CH3)2)4", "sum": "Ti(N(CH3)2)4(g) + 2 Si* → TiSi2(s) + 4 CH3NCH2(g) + 2 H2(g)", "steps": [{"step": "Ti(N(CH3)2)4(g) → Ti(N(CH3)2)4*", "rev-vdW-DF2": [-1.87, 0.0, 3.7, 3.7, 3.7], "r²SCAN+rVV10": [-2.05, 0.0, 3.7, 3.7, 3.7], "optB88-vdW": [-2.05, 0.0, 3.7, 3.7, 3.7], "RPBE": [0.63, 0.63, -12.9, -11.5, -10.4]}, {"step": "Ti(N(CH3)2)4* → Ti(N(CH3)2)3* + N(CH3)2*", "rev-vdW-DF2": [-0.96, 0.0, 11.8, 11.8, 11.8], "r²SCAN+rVV10": [-0.93, 0.0, 11.7, 11.7, 11.7], "optB88-vdW": [-0.81, 0.0, 11.9, 11.9, 11.9], "RPBE": [-0.81, 0.0, 12.5, 12.4, 12.3], "bonds_at_the_saddle": "Ti–N 2.72 Å", "log10_prefactor": 11.8}, {"step": "Ti(N(CH3)2)3* → Ti(N(CH3)2)2* + N(CH3)2*", "rev-vdW-DF2": [0.4, 0.94, 4.4, 6.2, 7.4], "r²SCAN+rVV10": [0.5, 0.96, 4.3, 6.0, 7.3], "optB88-vdW": [0.51, 0.92, 4.6, 6.3, 7.5], "RPBE": [0.48, 0.66, 7.4, 8.6, 9.5], "bonds_at_the_saddle": "Ti–N 3.58 Å", "log10_prefactor": 14.5}, {"step": "Ti(N(CH3)2)2* → Ti(CH3NCH2)(N(CH3)2)* + H*", "rev-vdW-DF2": [0.11, 0.67, 7.0, 8.0, 8.8], "r²SCAN+rVV10": [0.1, 0.73, 6.3, 7.5, 8.3], "optB88-vdW": [0.11, 0.69, 6.7, 7.8, 8.6], "RPBE": [0.21, 0.76, 6.0, 7.2, 8.0], "bonds_at_the_saddle": "C–H 1.65 Å", "log10_prefactor": 13.9}, {"step": "Ti(CH3NCH2)(N(CH3)2)* → Ti(N(CH3)2)* + CH3NCH2*", "rev-vdW-DF2": [1.0, 1.34, -1.3, 1.2, 3.0], "r²SCAN+rVV10": [1.05, 1.42, -2.2, 0.4, 2.3], "optB88-vdW": [1.09, 1.32, -1.2, 1.3, 3.1], "RPBE": [1.13, 1.26, -0.5, 1.9, 3.5], "bonds_at_the_saddle": "Ti–N 3.58 Å", "log10_prefactor": 13.0}, {"step": "Ti(N(CH3)2)* → Ti(CH3NCH2)* + H*", "rev-vdW-DF2": [0.21, 0.72, 5.8, 6.9, 7.6], "r²SCAN+rVV10": [0.34, 0.87, 4.3, 5.6, 6.6], "optB88-vdW": [0.29, 0.84, 4.6, 5.8, 6.8], "RPBE": [0.39, 0.89, 4.0, 5.4, 6.4], "bonds_at_the_saddle": "C–H 1.53 Å", "log10_prefactor": 13.2}, {"step": "Ti(CH3NCH2)* → Ti* + CH3NCH2*", "rev-vdW-DF2": [0.77, 1.25, 0.2, 2.4, 4.0], "r²SCAN+rVV10": [0.71, 1.2, 0.6, 2.8, 4.4], "optB88-vdW": [0.83, 1.24, 0.2, 2.5, 4.1], "RPBE": [0.93, 1.32, -0.6, 1.8, 3.5], "bonds_at_the_saddle": "Ti–N 3.20 Å", "log10_prefactor": 13.4}, {"step": "N(CH3)2* → CH3NCH2* + H*", "times": "2", "rev-vdW-DF2": [0.1, 0.96, 4.1, 5.6, 6.7], "r²SCAN+rVV10": [0.16, 1.05, 3.1, 4.8, 6.0], "optB88-vdW": [0.2, 1.04, 3.2, 4.9, 6.1], "RPBE": [0.38, 1.08, 2.8, 4.5, 5.8], "bonds_at_the_saddle": "C–H 1.74 Å", "log10_prefactor": 14.1}, {"step": "CH3NCH2* → CH3NCH2(g)", "times": "4", "rev-vdW-DF2": [1.72, 1.72, 0.3, 3.3, 5.5], "r²SCAN+rVV10": [1.78, 1.78, -0.3, 2.9, 5.1], "optB88-vdW": [1.66, 1.66, 1.0, 3.9, 6.0], "RPBE": [0.65, 0.65, 11.7, 12.8, 13.1], "log10_prefactor": 18.5}, {"step": "2 H* → H2*", "times": "2", "rev-vdW-DF2": [0.11, 0.74, 6.3, 7.6, 8.5], "r²SCAN+rVV10": [0.14, 0.79, 5.8, 7.2, 8.2], "optB88-vdW": [0.07, 0.74, 6.3, 7.6, 8.6], "RPBE": [-0.01, 0.69, 6.8, 8.0, 8.9], "bonds_at_the_saddle": "H–H 1.36 Å", "log10_prefactor": 14.1}, {"step": "H2* → H2(g)", "times": "2", "rev-vdW-DF2": [0.38, 0.38, 11.3, 11.9, 12.2], "r²SCAN+rVV10": [0.42, 0.42, 10.9, 11.5, 12.0], "optB88-vdW": [0.36, 0.36, 11.6, 12.1, 12.4], "RPBE": [0.17, 0.17, 13.0, 13.1, 13.1], "log10_prefactor": 15.2}, {"step": "Ti* → Ti(s)", "reaction_energy_eV": {"rev-vdW-DF2": -1.12, "r²SCAN+rVV10": -0.99, "optB88-vdW": -1.12, "RPBE": -1.08}}, {"step": "1/2 Ti(s) + Si* → 1/2 TiSi2(s)", "times": "2", "reaction_energy_eV": {"rev-vdW-DF2": -1.04, "r²SCAN+rVV10": -1.15, "optB88-vdW": -0.98, "RPBE": -1.05}}]}, {"dose": "SiH2I2", "sum": "6 SiH2I2(g) → 4 SiHI3(g) + 4 H2(g) + 2 Si*", "steps": [{"step": "SiH2I2(g) → SiH2I2*", "times": "6", "rev-vdW-DF2": [-2.08, 0.0, 4.7, 4.6, 4.6], "r²SCAN+rVV10": [-2.03, 0.0, 4.7, 4.6, 4.6], "optB88-vdW": [-2.01, 0.0, 4.7, 4.6, 4.6], "RPBE": [-0.77, 0.0, 4.7, 4.6, 4.6]}, {"step": "SiH2I2* → SiHI2* + H*", "times": "6", "rev-vdW-DF2": [-0.22, 0.27, 10.7, 11.1, 11.4], "r²SCAN+rVV10": [-0.12, 0.25, 11.0, 11.3, 11.6], "optB88-vdW": [-0.25, 0.31, 10.3, 10.8, 11.1], "RPBE": [-0.13, 0.17, 11.8, 12.1, 12.2], "bonds_at_the_saddle": "Si–H 1.98 Å", "log10_prefactor": 13.5}, {"step": "SiHI2* → SiHI* + I*", "times": "2", "note": "Its lowest proposed path had no saddle. Any further barrier is the height of a pose on that path over the lowest one.", "rev-vdW-DF2": [-0.09, 0.04, 12.0, 12.1, 12.1], "r²SCAN+rVV10": [-0.1, 0.03, 12.1, 12.1, 12.2], "optB88-vdW": [0.0, 0.06, 11.8, 11.8, 11.9], "RPBE": [0.01, 0.07, 11.7, 11.8, 11.9], "log10_prefactor": 12.4}, {"step": "SiHI* → SiH* + I*", "times": "2", "rev-vdW-DF2": [0.13, 0.24, 10.1, 10.5, 10.8], "r²SCAN+rVV10": [0.15, 0.27, 9.8, 10.2, 10.6], "optB88-vdW": [0.1, 0.19, 10.5, 10.9, 11.2], "RPBE": [0.17, 0.23, 10.2, 10.6, 10.9], "bonds_at_the_saddle": "Si–I 3.14 Å", "log10_prefactor": 12.6}, {"step": "SiHI2* + I* → SiHI3*", "times": "4", "note": "Its lowest proposed path had no saddle. Any further barrier is the height of a pose on that path over the lowest one.", "rev-vdW-DF2": [0.68, 0.68, 5.7, 7.0, 8.0], "r²SCAN+rVV10": [0.69, 0.69, 5.5, 6.9, 7.9], "optB88-vdW": [0.78, 0.78, 4.6, 6.1, 7.2], "RPBE": [0.81, 0.81, 4.3, 5.9, 7.1], "log10_prefactor": 13.0}, {"step": "SiHI3* → SiHI3(g)", "times": "4", "rev-vdW-DF2": [2.28, 2.28, -6.7, -2.7, 0.2], "r²SCAN+rVV10": [2.09, 2.09, -4.6, -0.9, 1.6], "optB88-vdW": [2.19, 2.19, -5.8, -1.9, 0.8], "RPBE": [0.49, 0.49, 12.3, 13.1, 13.1], "log10_prefactor": 17.4}, {"step": "SiH* → Si* + H*", "times": "2", "rev-vdW-DF2": [-0.08, 0.28, 10.8, 11.2, 11.5], "r²SCAN+rVV10": [-0.12, 0.32, 10.4, 10.9, 11.3], "optB88-vdW": [-0.01, 0.36, 9.9, 10.5, 10.9], "RPBE": [-0.06, 0.32, 10.3, 10.8, 11.2], "bonds_at_the_saddle": "Si–H 2.03 Å", "log10_prefactor": 13.7}, {"step": "2 H* → H2*", "times": "4", "values": "as above"}, {"step": "H2* → H2(g)", "times": "4", "values": "as above"}]}]}, "competing_reactions": {"fastest_steps_of_each_reactant_and_ligand": {"Ti(N(CH3)2)4*": [{"step": "Ti(N(CH3)2)4* → Ti(N(CH3)2)3* + N(CH3)2*", "values": "as above"}, {"step": "Ti(N(CH3)2)4* → Ti(CH3NCH2)(N(CH3)2)3* + H*", "rev-vdW-DF2": [-0.03, 0.67, 7.0, 8.0, 8.7], "r²SCAN+rVV10": [0.04, 0.75, 6.2, 7.3, 8.1], "optB88-vdW": [0.19, 0.75, 6.1, 7.3, 8.1], "RPBE": [0.69, 0.77, 5.2, 6.3, 7.0], "bonds_at_the_saddle": "C–H 1.72 Å", "log10_prefactor": 13.9}, {"step": "Ti(N(CH3)2)4* + H* → Ti(N(CH3)2)3* + HN(CH3)2*", "rev-vdW-DF2": [-1.27, 0.65, 6.4, 7.6, 8.5], "r²SCAN+rVV10": [-1.31, 0.75, 5.4, 6.8, 7.8], "optB88-vdW": [-1.16, 0.73, 5.5, 6.9, 7.9], "RPBE": [-1.39, 0.51, 7.9, 8.9, 9.6], "bonds_at_the_saddle": "Ti–N 3.82 Å, N–H 1.49 Å", "log10_prefactor": 13.4}, {"step": "Ti(N(CH3)2)4* → Ti(N(CH3)2)4(g)", "rev-vdW-DF2": [1.87, 1.87, 3.0, 6.3, 8.5], "r²SCAN+rVV10": [2.05, 2.05, 1.1, 4.7, 7.2], "optB88-vdW": [2.05, 2.05, 1.1, 4.7, 7.1], "RPBE": [-0.63, 0.0, 13.0, 13.1, 13.1], "log10_prefactor": 22.7}], "SiH2I2*": [{"step": "SiH2I2* → SiH2I* + I*", "note": "Its lowest proposed path had no saddle. Any further barrier is the height of a pose on that path over the lowest one.", "rev-vdW-DF2": [-0.34, 0.08, 11.9, 12.1, 12.2], "r²SCAN+rVV10": [-0.32, 0.13, 11.3, 11.6, 11.8], "optB88-vdW": [-0.36, 0.0, 13.0, 12.9, 12.9], "RPBE": [-0.3, 0.04, 12.3, 12.4, 12.5], "log10_prefactor": 12.8}, {"step": "SiH2I2* → SiHI2* + H*", "values": "as above"}, {"step": "SiH2I2* → SiH2I2(g)", "rev-vdW-DF2": [2.08, 2.08, -4.6, -0.9, 1.7], "r²SCAN+rVV10": [2.03, 2.03, -4.1, -0.4, 2.1], "optB88-vdW": [2.01, 2.01, -3.9, -0.3, 2.2], "RPBE": [0.77, 0.77, 9.4, 10.7, 11.6], "log10_prefactor": 17.4}], "N(CH3)2*": [{"step": "N(CH3)2* → CH3NCH2* + H*", "values": "as above"}]}, "the_precursor_alone": {"gases_given_off_less_taken_up_per_nm2": {"H2(g)": 15, "HCN(g)": 3.8, "CH3NCH2(g)": 2.8, "Ti(N(CH3)2)4(g)": -2.1, "HN(CH3)2(g)": 0.33, "C2H2(g)": 0.026}, "left_on_each_nm2": {"C2*": 3.4}, "one_of_its_routes": "4 TiSi(s) + Ti(N(CH3)2)4(g) → Ti5Si4(s) + 4 CH3NCH2(g) + 2 H2(g)", "steps": [{"step": "Ti(N(CH3)2)4(g) → Ti(N(CH3)2)4*", "values": "as above"}, {"step": "Ti(N(CH3)2)4* → Ti(N(CH3)2)3* + N(CH3)2*", "values": "as above"}, {"step": "Ti(N(CH3)2)3* → Ti(N(CH3)2)2* + N(CH3)2*", "values": "as above"}, {"step": "Ti(N(CH3)2)2* → Ti(CH3NCH2)(N(CH3)2)* + H*", "values": "as above"}, {"step": "Ti(CH3NCH2)(N(CH3)2)* → Ti(N(CH3)2)* + CH3NCH2*", "values": "as above"}, {"step": "Ti(N(CH3)2)* → Ti(CH3NCH2)* + H*", "values": "as above"}, {"step": "Ti(CH3NCH2)* → Ti* + CH3NCH2*", "values": "as above"}, {"step": "N(CH3)2* → CH3NCH2* + H*", "times": "2", "values": "as above"}, {"step": "CH3NCH2* → CH3NCH2(g)", "times": "4", "values": "as above"}, {"step": "2 H* → H2*", "times": "2", "values": "as above"}, {"step": "H2* → H2(g)", "times": "2", "values": "as above"}, {"step": "Ti* → Ti(s)", "values": "as above"}, {"step": "5 TiSi(s) → Ti5Si4(s) + Si*", "times": "4/5", "reaction_energy_eV": {"rev-vdW-DF2": 0.77, "r²SCAN+rVV10": 0.93, "optB88-vdW": 0.72, "RPBE": 0.78}}, {"step": "1/2 Ti(s) + Si* → 1/2 TiSi2(s)", "times": "2", "values": "as above"}, {"step": "5/6 TiSi2(s) → 1/6 Ti5Si4(s) + Si*", "times": "6/5", "reaction_energy_eV": {"rev-vdW-DF2": 0.4, "r²SCAN+rVV10": 0.43, "optB88-vdW": 0.32, "RPBE": 0.41}}]}, "by_thermodynamics": {"Ti(N(CH3)2)4": {"reaction": "22 TiSi(s) + Ti(N(CH3)2)4(g) → 11 TiSi2(s) + 8 TiC(s) + 4 TiN(s) + 12 H2(g)", "electronic energy, and free energy at 200, 300 and 400 °C with each gas at 1 bar, in eV": {"rev-vdW-DF2": [-8.99, -17.62, -18.85, -20.09], "r²SCAN+rVV10": [-8.14, -16.77, -17.99, -19.24], "optB88-vdW": [-8.76, -17.4, -18.62, -19.86], "RPBE": [-3.68, -12.32, -13.54, -14.78]}}, "SiH2I2": {"reaction": "2 TiSi(s) + SiH2I2(g) → 3/2 TiSi2(s) + 1/2 TiI4(g) + H2(g)", "electronic energy, and free energy at 200, 300 and 400 °C with each gas at 1 bar, in eV": {"rev-vdW-DF2": [-0.52, -0.76, -0.81, -0.85], "r²SCAN+rVV10": [-0.37, -0.62, -0.66, -0.71], "optB88-vdW": [-0.37, -0.61, -0.66, -0.7], "RPBE": [-0.33, -0.58, -0.62, -0.67]}}}, "decomposition_in_the_gas": {"method": "Single points in Gaussian bases in our DFT code, on PBE0-D3(BJ) structures, for the single steps that a search with the learned potential OrbMol-v2 found likeliest. Saddles have transition-state theory's rates, and bonds that break without one a ceiling, from rejoining at every collision. Surfaces, chains and routes of several steps aren't counted, and can be far faster. Against 5 measured rates of silanes' and aluminium alkyls' eliminations at high pressure, the rates were off by a mean factor of 18.1 in ωB97M-V, 19.8 in PBE0-D3(BJ) and 86.0 in r²SCAN-D4. So ωB97M-V missed our pass mark (tenfold, with differences under 50% off and 85% right in sign). No transition metal's rate was checked, nor the slowing at low pressure. These rates aren't in the simulation.", "Ti(N(CH3)2)4": {"fastest_at_400_°C": "Ti(N(CH3)2)4 → Ti(CH3NCH2)(N(CH3)2)2 + HN(CH3)2", "log10 of the calculated channels' forward rate per second at 200, 300 and 400 °C": {"ωB97M-V": [-4.0, -1.0, 1.2], "PBE0-D3(BJ)": [-3.4, 0.4, 2.3], "r²SCAN-D4": [-4.3, -0.2, 2.1], "ωB97M(2)": [-3.9, -0.7, 1.4], "CCSD(T)": [-4.5, -0.7, 1.4]}}, "SiH2I2": {"fastest_at_400_°C": "SiH2I2 → SiHI + HI", "log10 of the calculated channels' forward rate per second at 200, 300 and 400 °C": {"ωB97M-V": [-13.2, -8.7, -5.7], "PBE0-D3(BJ)": [-14.2, -9.5, -6.2], "r²SCAN-D4": [-14.1, -9.3, -6.1], "ωB97M(2)": [-13.8, -9.3, -6.1], "CCSD(T)": [-13.5, -9.0, -5.8]}}}}, "simulated_growth": {"about": "Simulated every 25 °C. Growth is the metal's atoms a nm² in the last cycle, and counts from 0.15. That deposit may then still be changing, by tenfold or more. What one reactant deposits otherwise is named at about that share, and etching is a net loss of the metal. Such rates assume an endless supply of gas. Self-limited growth needn't be saturated, since the cycle may clear the residues that stop a reactant by itself. A window is where growth is self-limited, the metal's share of the deposit is within 9 at.% of the film's, the precursor doesn't go on depositing with its residues, and no foreign solid is named. One is named only if it's favoured at the end of every dose (in unlimited growth, of the precursor's), among the elements and the incomplete set of compounds, nearly all binary, that were calculated. The face also has to hold over one atom a nm² of each of its foreign elements, even if only in whole ligands, so a solid may be favoured within a window too. Of several, the one that gains most for each of its atoms is named, though another may be more stable. All four functionals put every checked deposition from a halide, a carbonyl or RuO4 too far uphill, by about half of its enthalpy's mean size, so a lack of growth, or etching, may be false even where they agree.", "doubt": "Any metal from the precursor by itself grows at this compound face's rates, though it would soon cover the face, so such growth may be false. The precursor's carbon has no sink in the model's main runs, so any that stays shuts the face, and limits the growth by assumption. A lack of deposition by the precursor alone, or a window's upper end, is therefore no sign that it's stable. Only thresholds tell the two apart, so it may still rise in step with the dose.", "rev-vdW-DF2": {"Ti in a cycle": [0, 0, 0.027, 1.2], "Si in a cycle": [0, 0, 2.5], "Ti from the precursor alone, with no sink for its carbon": [0, 0, 0.007, 0.0095, 0, 0.0059, 0.014], "the same if its residues can form solids": [0, 0, 0.013, 0.022, 0.35, 0.08, 0.15], "Ti from the precursor alone, if its residues can form solids, and its carbon graphite, with no barrier": [0, 0, 0.2, 2.7, 17, 150, 150], "still_changing_in_the_last_cycle": "200 °C", "earlier_cycles_that_did_grow_where_the_last_doesn't,_if_ten_or_more": {"200 °C": 18}, "C left in broken ligands by its first dose": [2.9, 4.4, 4.5, 5.8, 7.8, 7.8, 6.7], "at_250_°C_where_the_cycles_give_no_growth": {"left_on_each_nm2": {"C2*": 3.0, "C2H2*": 0.36}, "most_limiting_step": "SiI2* → SiI2(g), in the dose and purge of SiH2I2. Its barrier on the bare face is 3.01 eV. Made ten times faster both ways, it raises the growth a few cycles later from 0.089 to 0.44, the most of 47 tried that pile up no residue."}}, "r²SCAN+rVV10": {"°C": [100, 150, 200, 250, 300, 400], "Ti in a cycle": [0, 0, 0.038, 0.051], "Si in a cycle": [0, 0, 0.076], "Ti from the precursor alone, with no sink for its carbon": [0, 0, 0.02, 0.0084, 0.015, 0.042, 0.06], "the same if its residues can form solids": [0, 0, 0.02, 0.013, 0.048, 3.6], "Ti from the precursor alone, if its residues can form solids, and its carbon graphite, with no barrier": [0, 0, 0.02, 0.84, 4.7, 35, 230], "still_changing_in_the_last_cycle": "225 and 450 to 500 °C", "earlier_cycles_that_did_grow_where_the_last_doesn't,_if_ten_or_more": {"225 °C": 18}, "C left in broken ligands by its first dose": [0.51, 3.3, 4.5, 5.0, 6.1, 7.7, 7.5], "at_300_°C_where_the_cycles_give_no_growth": {"most_limiting_step": "C2H2* → C2H2(g), in the dose and purge of SiH2I2. Its barrier on the bare face is 2.73 eV. Made ten times faster both ways, it raises the growth a few cycles later from 0.14 to 0.46, the most of 40 tried that pile up no residue."}}, "optB88-vdW": {"°C": [100, 150, 200, 250, 300, 400], "Ti in a cycle": [0, 0, 0.055, 0.3, 2.6, 0.91, 1.7], "Si in a cycle": [0, 0, 0.11, 0.6, 5.2, 1.8, 3.4], "Ti from the precursor alone, with no sink for its carbon": [0, 0, 0.039, 0.082, 0.092, 0.16, 1.2], "the same if its residues can form solids": [0, 0, 0.043, 0.071, 8.4, 55, 38], "Ti from the precursor alone, if its residues can form solids, and its carbon graphite, with no barrier": [0, 0, 0.075, 2.4, 15, 120, 770], "still_changing_in_the_last_cycle": "200 and 275 to 400 °C", "C left in broken ligands by its first dose": [1.7, 4.6, 4.5, 5.5, 6.2, 7.5, 7.4], "at_200_°C_where_the_cycles_give_no_growth": {"left_on_each_nm2": {"C2H2*": 1.9, "N*": 0.72, "Ti(CH3NCH2)(N(CH3)2)*": 0.58}, "most_limiting_step": "CH3NCH2* → CH3NCH2(g), in the dose and purge of Ti(N(CH3)2)4. Its barrier on the bare face is 1.66 eV. Made ten times faster both ways, it raises the growth a few cycles later from 0.054 to 0.098, the most of 41 tried that pile up no residue."}}, "RPBE": {"°C": [100, 150, 200, 250, 300, 400], "Ti in a cycle": [0, 0, 0, 0, 0, 0, 0], "Si in a cycle": [0, 0, 0, 0, 0, 0, 0], "Ti from the precursor alone, with no sink for its carbon": [0, 0, 0, 0, 0, 0, 0], "Ti from the precursor alone, if its residues can form solids, and its carbon graphite, with no barrier": [0, 0, 0, 0, 0, 0, 0], "C left in broken ligands by its first dose": [0, 0, 0, 0, 0, 0, 0]}, "rev-vdW-DF2, if every adsorbate crowds every other": {"50 °C": "no growth of TiSi, with solid TiC favoured", "75 °C": "no growth of TiSi, with solid TiN favoured", "100 to 125 °C": "no growth of TiSi, with solid SiC favoured", "150 to 175 °C": "no growth of TiSi, with solid Si3N4 favoured", "200 °C": "no growth of TiSi", "225 °C": "no growth of TiSi; the precursor by itself deposits more if its residues can form TiC", "250 °C": "no growth of TiSi", "275 °C": "no growth of TiSi, with solid Si3N4 favoured", "300 °C": "no growth of TiSi, with solid Si3N4 favoured; the precursor by itself deposits more if its residues can form TiC", "325 °C": "no growth of TiSi; the precursor by itself deposits more if its residues can form TiC", "350 to 400 °C": "no growth of TiSi, with solid Si3N4 favoured; the precursor by itself deposits more if its residues can form TiC", "425 to 550 °C": "no growth of TiSi; the precursor by itself deposits more if its residues can form TiC", "575 to 650 °C": "no growth of TiSi"}}, "one_simulated_cycle": {"about": "Only the largest amounts are given.", "doses": [{"dose": "Ti(N(CH3)2)4", "gases_given_off_less_taken_up": {"H2(g)": 9.1, "HCN(g)": 2.8, "C2H2(g)": 0.021, "HN(CH3)2(g)": 0.016}, "left_after_its_purge": {"Si*": 12, "C2*": 3.3, "N*": 2.3}, "change_in_solids": {"TiSi2(s)": 0.73, "TiSi(s)": 0.73, "Ti5Si4(s)": 0.029}}, {"dose": "SiH2I2", "gases_given_off_less_taken_up": {"SiH2I2(g)": -3600, "H2(g)": 3400, "SiI2(g)": 3400, "SiH3I(g)": 140, "SiHI3(g)": 130, "SiI4(g)": 8.6, "I2(g)": 2.3}, "left_after_its_purge": {"N*": 2.2, "C2*": 1.8}, "change_in_solids": {"TiSi2(s)": 0.87, "TiSi(s)": -0.73, "Ti5Si4(s)": -0.029}}]}, "simulated_window_up_to_400_°C": {"rev-vdW-DF2": "none", "r²SCAN+rVV10": "none", "optB88-vdW": "none", "RPBE": "none", "agreement": "No functional has one.", "rev-vdW-DF2, if every adsorbate crowds every other": "none", "rev-vdW-DF2, if a metal atom can join or leave the film with one halogen, as at a kink": "none", "self-limited growth, without the window's other conditions": {"rev-vdW-DF2": "275 to 400 °C", "r²SCAN+rVV10": "325 to 400 °C", "optB88-vdW": "275 to 350 °C", "RPBE": "none"}}}